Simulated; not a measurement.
{"step": "Ga–H + H in a bond of the channel → bare Ga + H₂, in a cell of charge +1", "site": "a dangling bond on Ga, backed by two As and one O", "place": "0.5 Å into the GaAs from interface 2, the lower cation-terminated (001) face of GaAs under Al₂O₃", "stack": "Al₂O₃ on Ga-terminated GaAs(001)", "series": ["H that takes the H off one passivated site (at H121, a dangling bond on Ga, backed by two As and one O) in a stack of Al₂O₃ on Ga-terminated GaAs(001), by that H", "the step X–H + H in a bond of the channel → bare X + H₂, in a cell of charge +1 (X is the site's own atom), at the dangling bonds in a stack of Al₂O₃ on Ga-terminated GaAs(001)"], "model": "The clean cell has 257 atoms and is 11.3 × 11.3 Å in the plane. It repeats 18 Å of GaAs and 13 Å of amorphous Al₂O₃, with no vacuum. The cell is a periodic stack of 18 Å of GaAs(001), at its own r²SCAN lattice in the plane, and 13 Å of amorphous Al₂O₃, of about 3.2 g/cm³. The channel's two faces have 31 Ga–O and 2 Ga–H bonds. The film has just enough oxygen to close every shell. The learned potentials NEP89 and PET-MAD melted the film and cooled it over about 140 ps, with restraints that kept the faces' chosen bonds, the layers and a small dipole, and kept it from crystallising. It was chosen from several such quenches for a clean gap and a weak field in the channel, in r²SCAN. r²SCAN made and undid 24 defects in it, to let it settle, and relaxed its atoms and its period. A real interface has many local structures, and this is only one model.", "method": "Plane-wave PAW DFT in our DFT code, with waves that fade out about a cutoff of 510 eV and end at 561, the one k-point (¼, ¼, ¼) and 0.01 eV of Gaussian smearing. A model of springs sketched routes for this step, with its possible partners and the sides from which they meet. A learned potential followed those, and proposed 3 routes. The meta-GGA r²SCAN took a single point at each one's top, and relaxed the ends of each, with all atoms free in a fixed lattice. It ran a climbing-image nudged elastic band of five inner images on 3 of them, and the one with about the lowest top is given, with a preference for the named bonds and for low ends. The screened hybrid HSE06 then relaxed that route's ends and band again. The values in the double range-separated hybrid HISS are single points on HSE06's structures. A charge's periodic images are removed by this study's own solution of Komsa and Pasquarello's model for layered dielectrics. A band edge is the bulk's in the same functional, lined up by the potential in its layer. Every functional's start, top and end were solved with a search for lower electronic states. This is one step at one site of one model, and another mechanism can be lower. The energies have no vibrations, tunnelling or temperature.", "known_errors": "Against 10 measured activation energies of H₂'s reaction with dangling bonds and of the H's loss, with zero-point terms, HSE06 was 0.35 eV off on average (16% of their size). That missed our marks, but beat predicting no change between like cases. The others' mean misses were: HISS 0.36 eV (17%), r²SCAN 0.39 eV (18%). At the Si and Ge of a channel, its barriers counted from H₂ in the gas were on average 0.33 eV too low (21%), and its energies to free an H atom 0.48 eV too high (18%). Some of the measured barriers count from H₂ dissolved in the oxide, which could move that first error by 0.1 eV (6%) either way. Those are all in Si, SiGe, SiC or SiO₂, and no other material's, passivant's or step's energy was checked. This stack's HSE06 barrier for holes from GaAs into amorphous Al₂O₃, as a mean over its interfaces, is 0.04 eV (1%) under the median of 3 laboratories' measurements, which span 0.7 eV. This stack's HSE06 barrier for electrons from the valence edge of GaAs into amorphous Al₂O₃, as a mean over its interfaces, is 0.83 eV (24%) under the median of 2 laboratories' measurements. In 162 cases drawn at random, a wider search from another seed found a top over 0.1 eV lower in r²SCAN for 11, by up to 1.05 eV (65% of its barrier). In 124 cases, VASP's r²SCAN barrier on the same structures differed by 0.01 eV on average (0.9%). A site alone was relaxed once from the clean stack's structure, with no search for lower forms. ", "notes": ["In HSE06 and r²SCAN H259 starts on As9 alone, and not midway in a bond.", "In r²SCAN another route's start, with the reactants placed otherwise, lies 0.13 eV under this one's, so the barrier from there is that much higher."], "conventions": "The reaction energy is the end's less the start's. Each is this route's own local minimum, with the reactants or the products side by side, and their lowest form can lie well under it. Atoms keep their numbers in the clean stack, but for added ones and the site's own H, which follow those, and z runs across the layers. Each near atom is given in one periodic image, so a bond may cross the cell's edge. An IAO charge is an atom's charge in our DFT code's intrinsic atomic orbitals. This thin cell's gap is wider than the bulk's, so it can hold a carrier on atoms that it would leave in a thick layer.", "bonds_in_HSE06": {"broken": ["Ga1–H258", "As9–H259"], "formed": ["Ga1–As9", "H258–H259"]}, "barrier_eV": {"HSE06": 0.73, "HISS": 0.88, "r²SCAN": 0.7}, "reverse_barrier_eV": {"HSE06": 1.15, "HISS": 1.26, "r²SCAN": 1.1}, "reaction_energy_eV": {"HSE06": -0.42, "HISS": -0.37, "r²SCAN": -0.4}, "eV over the neutral dangling bond alone, H₂ in the gas and a hole at the valence edge of GaAs": {"start": {"HSE06": -0.28, "HISS": -0.56, "r²SCAN": -0.06}, "top": {"HSE06": 0.45, "HISS": 0.32, "r²SCAN": 0.64}, "end": {"HSE06": -0.71, "HISS": -0.94, "r²SCAN": -0.46}}, "agreement_of_the_functionals": {"spread_of_the_barrier": "0.18 eV, or 25% of HSE06's barrier", "all_give_the_reaction_energy_one_sign": true}, "paths": {"HSE06": {"distance_along_it_angstrom": [0.0, 0.59, 1.2, 1.6, 1.99, 2.67, 2.85], "uncorrected_energy_eV": [0.0, 0.14, 0.73, 0.2, -0.23, -0.42, -0.43], "lengths_angstrom": {"Ga1–As9": [3.28, 2.97, 2.65, 2.52, 2.42, 2.38, 2.38], "Ga1–H258": [1.55, 1.56, 1.69, 1.91, 2.18, 2.45, 2.39], "As9–H259": [1.53, 1.54, 1.83, 2.18, 2.48, 2.93, 3.04], "Ga17–H259": [3.3, 3.13, 3.25, 3.41, 3.54, 3.82, 3.93], "H258–H259": [2.3, 1.86, 1.14, 0.81, 0.76, 0.75, 0.76]}}, "r²SCAN": {"distance_along_it_angstrom": [0.0, 0.38, 0.83, 1.28, 1.84, 2.76, 2.93], "uncorrected_energy_eV": [0.0, 0.04, 0.28, 0.7, -0.02, -0.4, -0.4], "lengths_angstrom": {"Ga1–As9": [3.28, 3.12, 2.84, 2.63, 2.45, 2.38, 2.38], "Ga1–H258": [1.54, 1.54, 1.56, 1.69, 2.05, 2.43, 2.4], "As9–H259": [1.53, 1.53, 1.56, 1.84, 2.33, 3.0, 3.05], "Ga17–H259": [3.32, 3.2, 3.12, 3.25, 3.48, 3.86, 3.95], "H258–H259": [2.32, 2.09, 1.67, 1.15, 0.78, 0.76, 0.75]}}}, "hydrogen's_vibrations_in_r²SCAN": {"moving_atoms_with_all_others_held": ["H258", "H259"], "harmonic_modes_per_cm": {"start": [453, 520, 601, 631, 1985, 2045], "top": ["1173i", 457, 781, 946, 1304, 1596], "end": [168, 334, 360, 504, 575, 4194]}, "zero_point_energy_to_add_eV": {"barrier": {"H": -0.071, "D": -0.05}, "reverse_barrier": {"H": -0.065, "D": -0.046}, "reaction_energy": {"H": -0.006, "D": -0.004}}}, "rates": {"about": "Estimates as (kT/h) exp(−barrier/kT), with any zero-point term above, and with no entropy or tunnelling. They are for atoms that already lie as at that end, so the supply of a reactant isn't in them. A barrier under 0.15 eV has none, nor has a path with no top between its ends, or an end that is held or that lies over a dip. The isotope ratio is from the harmonic partition functions of the modes above. An error of 0.1 eV is a factor of 18 at 125 °C, and of 6 at 400 °C.", "forward at 125 °C": {"log10_per_second": {"HSE06": 4.6, "HISS": 2.7, "r²SCAN": 5.0}, "spread_in_decades": 2.3, "rate_over_that_with_D_for_every_moving_H": 2.3}, "forward at 400 °C": {"log10_per_second": {"HSE06": 8.2, "HISS": 7.1, "r²SCAN": 8.4}, "spread_in_decades": 1.3, "rate_over_that_with_D_for_every_moving_H": 1.8}, "reverse at 125 °C": {"log10_per_second": {"HSE06": -0.8, "HISS": -2.2, "r²SCAN": -0.2}, "spread_in_decades": 2.0, "rate_over_that_with_D_for_every_moving_H": 3.1}, "reverse at 400 °C": {"log10_per_second": {"HSE06": 5.0, "HISS": 4.2, "r²SCAN": 5.4}, "spread_in_decades": 1.2, "rate_over_that_with_D_for_every_moving_H": 2.4}}, "electrons_in_HSE06": {"gap of GaAs, eV": 1.25, "start": {"iao_charges": {"H258": -0.1, "H259": -0.02, "Ga1": 0.56, "As9": 0.05, "Ga17": 0.12}}, "top": {"iao_charges": {"H258": -0.07, "H259": 0.14, "Ga1": 0.52, "As9": -0.15, "Ga17": 0.12}}, "end": {"iao_charges": {"H258": 0.04, "H259": 0.05, "Ga1": 0.56, "As9": -0.13, "Ga17": 0.13}}}, "ends_in_HSE06": {"start": [{"atom": "H258", "bonds_angstrom": {"Ga1": 1.545}}, {"atom": "H259", "bonds_angstrom": {"As9": 1.529}}, {"atom": "Ga1", "bonds_angstrom": {"H258": 1.545, "O117": 1.832, "As16": 2.357}, "bond_angles_degrees": [112.5, 118.3, 126.5]}, {"atom": "As9", "bonds_angstrom": {"H259": 1.529, "Ga2": 2.4, "Ga18": 2.428, "Ga17": 2.451}, "bond_angles_degrees": [87.5, 102.3, 107.0, 109.9, 112.2, 129.0]}, {"atom": "Ga17", "bonds_angstrom": {"As9": 2.451, "As25": 2.466, "As30": 2.473, "As14": 2.482}, "bond_angles_degrees": [97.0, 101.0, 107.3, 114.8, 116.1, 118.1]}], "end": [{"atom": "H258", "bonds_angstrom": {"H259": 0.756}}, {"atom": "H259", "bonds_angstrom": {"H258": 0.756}}, {"atom": "Ga1", "bonds_angstrom": {"O117": 1.826, "As16": 2.379, "As9": 2.382}, "bond_angles_degrees": [114.6, 115.1, 124.8]}, {"atom": "As9", "bonds_angstrom": {"Ga1": 2.382, "Ga2": 2.397, "Ga18": 2.421, "Ga17": 2.456}, "bond_angles_degrees": [97.5, 99.7, 104.5, 114.7, 119.4, 122.1]}, {"atom": "Ga17", "bonds_angstrom": {"As9": 2.456, "As30": 2.469, "As25": 2.469, "As14": 2.506}, "bond_angles_degrees": [102.2, 102.3, 106.9, 113.8, 114.6, 115.7]}]}, "near_atoms_in_HSE06_angstrom": {"start": {"H259": [0.51, -0.32, 0.45], "H258": [-1.08, -0.63, -1.19], "Ga1": [-0.68, -1.78, -0.24], "As9": [0.96, 0.19, 1.82], "Ga2": [2.45, 1.67, 0.65], "O122": [1.19, 2.68, -0.09], "O117": [0.71, -2.78, -0.89], "O173": [1.38, 1.28, -2.44], "Ga17": [-0.71, 1.75, 2.71], "Al166": [2.66, 0.17, -2.02], "O118": [3.43, 0.42, -0.48], "O183": [0.23, -0.99, -3.54], "As16": [-2.0, -2.69, 1.48], "As14": [-2.06, 2.98, 1.03], "Al238": [0.98, -2.52, -2.68], "O126": [-3.5, 0.32, -1.67], "Al243": [0.39, 0.76, -3.8], "Ga6": [-3.7, 1.42, -0.09], "Ga18": [2.34, -1.42, 3.0], "O250": [-1.12, 1.62, -3.56], "Al230": [-2.79, 1.13, -3.13], "O220": [-0.8, -3.16, -3.02], "Ga4": [2.06, -3.91, -0.12], "Al184": [-1.28, -1.79, -4.01], "As30": [-2.01, 0.24, 4.19], "O232": [-2.74, -0.86, -3.75], "Al148": [-4.11, -1.4, -2.34], "As25": [0.82, 3.04, 4.15]}, "top, those over 0.1 Å from the start": {"H259": [0.0, 0.0, 0.0], "H258": [-0.71, -0.35, -0.82], "Ga1": [-0.42, -1.73, 0.11], "As9": [0.82, 0.05, 1.64], "Ga2": [2.38, 1.59, 0.64]}, "end, those over 0.1 Å from the start": {"H259": [-0.62, 0.18, -0.94], "H258": [-1.28, -0.17, -1.08], "Ga1": [-0.14, -1.65, 0.4], "As9": [0.9, 0.07, 1.69], "O117": [0.73, -2.7, -0.82]}}, "other_routes_in_r²SCAN": ["Its top lies 0.07 eV over the given one's.", "Its top lies 0.10 eV over the given one's."], "run_times": ["r²SCAN relaxation in our DFT code (257 atoms): 99 s on 16 vCPUs (AMD EPYC).", "r²SCAN single point with a search for lower states in our DFT code, 2 runs (256 to 257 atoms): 109 to 354 s each on 32 vCPUs (AMD EPYC, Intel Xeon).", "sketches of the reaction's routes from a model of springs: 3 s on 2 vCPUs (AMD EPYC).", "searches for saddles and their ends with a learned potential, and not DFT (258 atoms): 70 s on one shared H100.", "r²SCAN single point in our DFT code, 3 runs (258 atoms): 100 to 226 s each on 16 vCPUs (Intel Xeon 6975P-C, Intel Xeon Platinum 8259CL).", "r²SCAN relaxation of a reaction's end in our DFT code, 7 runs (256 to 258 atoms): 225 to 479 s each on 16 vCPUs (AMD EPYC, AMD EPYC 9755, Intel Xeon, Intel Xeon 6975P-C).", "r²SCAN elastic band in our DFT code, 3 runs (258 atoms): 903 to 1,395 s each on 32 vCPUs (AMD EPYC, AMD EPYC 9755, Intel Xeon).", "r²SCAN single point with a search for lower states in our DFT code, 3 runs (258 atoms): 15 to 18 s each on one H100.", "HSE06 relaxation in our DFT code (257 atoms): 25 s on one H200.", "HSE06 single point with a search for lower states in our DFT code, 2 runs (256 to 257 atoms): 46 s each on one H200.", "HSE06 relaxation of a reaction's end in our DFT code, 2 runs (258 atoms): 19 s each on one H100.", "HSE06 elastic band in our DFT code (258 atoms): 132 s on one H100.", "HSE06 single point with a search for lower states in our DFT code, 3 runs (258 atoms): 50 to 56 s each on one H100.", "HSE06 relaxation of a reaction's end in our DFT code (256 atoms): 26 s on one H200.", "HISS single point with a search for lower states in our DFT code, 3 runs (258 atoms): 64 to 77 s each on one H100.", "HISS single point with a search for lower states in our DFT code, 2 runs (256 to 257 atoms): 78 to 120 s each on one H200.", "r²SCAN displacements of hydrogen in our DFT code, 3 runs (258 atoms): 429 to 915 s each on 16 vCPUs (AMD EPYC, Intel Xeon)."]}